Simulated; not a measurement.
{"material": "amorphous Si₆₈Al₂₆Ca₆ oxynitride with 45% N", "nominal_atomic_percent": {"Al": 10.49, "Ca": 2.42, "N": 26.84, "O": 32.8, "Si": 27.45}, "how_its_cells_were_made": "The learned potential PET-MAD-S 1.6 cooled 6 melts of about 98 atoms (starting temperature 4000 to 4400 K) at 87 to 97 K/ps, with its pressure corrected to DFT's, to 45% of their starting temperature, and then to 300 K in a few ps. VASP, in r²SCAN+rVV10 without spin, then relaxed each glass's atoms and volume at 0 K. Springs kept the hot anions from pairing. So fast a quench leaves more disorder than a real glass has, and the composition may really crystallise or unmix.", "cell": "Number 5 of 6. One cell's values scatter about the glass's.", "atoms_in_the_cell": {"Al": 11, "Ca": 3, "N": 27, "O": 33, "Si": 27}, "structure": {"method": "A learned potential's quench, last relaxed in r²SCAN+rVV10 by our DFT code.", "cubic_cell_side_angstrom": 10.665, "positions_angstrom": {"Al": [[4.54, 6.92, 3.28], [1.21, 4.12, 6.82], [9.07, 7.44, 2.07], [8.1, 7.24, 7.3], [2.3, 7.0, 6.16], [9.23, 2.8, 5.14], [5.65, 3.96, 9.12], [5.23, 3.19, 0.93], [8.89, 4.26, 7.78], [5.27, 1.26, 9.73], [10.15, 1.44, 7.05]], "Ca": [[2.74, 8.89, 8.69], [6.53, 7.94, 0.25], [2.15, 0.87, 0.26]], "N": [[8.9, 7.48, 3.92], [3.66, 5.35, 3.68], [8.95, 1.37, 10.62], [4.41, 1.49, 0.72], [0.61, 1.99, 1.5], [0.23, 7.44, 1.59], [4.88, 4.68, 10.61], [7.71, 9.92, 4.39], [10.55, 2.06, 4.12], [8.47, 4.1, 9.55], [2.31, 5.61, 0.42], [6.48, 7.87, 8.18], [2.4, 9.11, 0.55], [10.5, 10.09, 0.23], [1.3, 5.25, 8.33], [3.46, 0.18, 5.55], [6.46, 2.57, 10.16], [2.37, 2.71, 6.91], [0.73, 4.82, 2.79], [4.43, 7.11, 1.44], [2.62, 0.64, 8.38], [5.73, 3.58, 2.64], [10.15, 3.33, 6.76], [5.6, 5.26, 7.81], [10.65, 5.03, 0.08], [7.65, 6.07, 5.96], [9.35, 6.25, 8.43]], "O": [[4.27, 7.06, 9.54], [4.51, 2.54, 8.65], [4.2, 2.75, 4.76], [9.28, 0.34, 2.5], [6.12, 1.25, 5.22], [1.71, 5.32, 5.48], [7.44, 3.61, 6.99], [6.03, 7.25, 4.04], [5.51, 10.27, 9.2], [5.74, 4.65, 5.1], [5.0, 9.61, 1.22], [8.02, 3.3, 4.11], [3.62, 8.7, 3.19], [8.05, 9.62, 9.4], [0.99, 7.57, 7.16], [0.86, 0.64, 6.11], [6.95, 10.4, 7.06], [4.45, 0.52, 3.27], [8.88, 8.56, 6.49], [2.16, 3.13, 3.67], [7.95, 8.86, 1.79], [2.09, 3.1, 9.71], [10.01, 0.37, 8.34], [8.18, 3.45, 1.46], [3.82, 7.28, 7.07], [8.71, 1.26, 5.98], [2.28, 8.37, 5.14], [0.71, 7.84, 9.59], [10.3, 9.76, 4.62], [8.43, 6.57, 0.5], [6.75, 0.57, 2.08], [1.72, 10.59, 3.6], [7.64, 5.54, 2.99]], "Si": [[3.69, 8.65, 1.48], [0.76, 8.6, 0.43], [2.09, 4.76, 3.89], [0.41, 0.48, 4.42], [6.55, 4.86, 6.45], [3.96, 6.01, 0.22], [0.82, 5.82, 1.37], [9.15, 5.53, 10.11], [4.59, 1.21, 4.74], [10.05, 0.9, 1.19], [4.79, 4.04, 3.97], [2.82, 9.64, 4.37], [7.5, 6.57, 4.31], [2.4, 0.98, 6.69], [0.72, 2.93, 2.87], [5.05, 6.84, 8.07], [7.87, 10.22, 2.7], [2.89, 2.35, 8.47], [6.72, 9.55, 8.39], [9.01, 8.83, 4.91], [5.16, 0.46, 1.82], [1.45, 4.65, 9.91], [7.37, 0.35, 5.64], [8.06, 2.83, 10.6], [9.32, 10.63, 9.71], [7.4, 3.93, 2.8], [0.38, 6.73, 8.38]]}}, "density": {"method": "The volume that VASP's r²SCAN+rVV10 gave after the learned potential's quench.", "known_error": "It was 4% from the measured density (root mean square) in 45 oxide glasses and dense films.", "g_per_cm3": 2.85}, "thermal_conductivity": {"method": "Calculated by the harmonic theory of Allen and Feldman, in r²SCAN+rVV10 without spin, by our plane-wave PAW DFT code. That relaxed the cell's atoms again at its volume, to 0.003 eV/Å, and found its force constants by perturbation theory, at 500 eV and Γ. They were interpolated to 4×4×4 wavevectors, with the long-ranged forces of the Born charges. A mode's diffusivity sums its couplings to the others by the heat flux, and we gave that sum's delta function a Gaussian's standard deviation of 1.6 meV, which is four spacings of the lower half of the modes. The modes have Bose–Einstein statistics, and the structure is frozen at every temperature. Anharmonicity, the long free paths of sound waves, any electrons' heat and a film's interfaces are left out.", "known_error": "It usually reads low, and it failed its check on films. For about 55 bulk oxide glasses at room temperature, it gave a median 0.8 of the measured value, and 0.65 to 1.1 for eight in ten. About a quarter of those were measured as diffusivities, which we multiplied by our own heat capacities. For 19 oxide and nitride films the median was 0.8 too, but that range was 0.5 to 1.6, and it predicted the changes between one laboratory's films no better than assuming none. In–Zn and In–Ga–Zn oxides read 0.45 to 0.75, and no oxide of Hf or Zr could be checked. Other temperatures are nearly unchecked, and the cold values can be much lower still, as Si₃N₄'s was at 100 K.", "at_300_k_w_per_m_k": 1.19, "along_x_y_and_z_at_300_k_w_per_m_k": [1.17, 1.16, 1.23], "by_temperature_w_per_m_k": {"100 K": 0.484, "150 K": 0.746, "200 K": 0.939, "250 K": 1.08, "300 K": 1.19, "400 K": 1.33, "500 K": 1.41, "600 K": 1.46}}, "dielectric_response": {"method": "Perturbation theory in r²SCAN+rVV10 by our DFT code, on a shifted 2×2×2 mesh, with the ions' part from the harmonic modes at Γ. One soft mode can dominate that part in a cell.", "known_error": "These weren't themselves checked against measurements. In 356 oxide cells both constants were a median 2% above those of a method in VASP, whose static constant erred by about 25% against measured oxides. That one was 1.6 to 1.8 times too high for five of nine films with much La or Zr, and only 0.4 to 0.6 of the four highest measured constants, those of Nb₂O₅, SrTa₂O₆, LaLuO₃ and a bismuth borate.", "electronic_dielectric_constant": 3.16, "static_dielectric_constant": 7.5, "mean_born_charges_e": {"Al": 2.71, "Ca": 2.4, "N": -2.23, "O": -1.91, "Si": 3.19}}, "run_times": ["r²SCAN+rVV10 relaxation, perturbation theory with a field and Allen–Feldman sums in our DFT code (101 atoms): 436 s on 16 vCPUs (AMD EPYC)."]}